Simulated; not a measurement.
{"formula": "Na2HgO2", "space_group": "I4/mmm", "property": "point defect", "of": {"defect": "O vacancy"}, "method": {"name": "r²SCAN supercell at one k-point, searched from several starting structures in PBEsol, corrected for its size, and set against HSE06's band edges", "program": "VASP 6.6.1, with our DFT code for the band edges and the permittivity, our DFT code for the search for higher spins, and pydefect 0.10.1 for the correction", "known_error": "Seven anion vacancies' levels were 0.6 eV from measured ones on average; formation energies were 0.5 eV off for Schottky and Frenkel pairs, nearly all in halides, and a like calculation of neutral oxygen vacancies was 0.8 eV off."}, "notes": ["Charges from +2 to 0 were calculated, in a supercell of 60 atoms whose images lie 9.8 Å apart. There, at one mean-value k-point, away from Γ, VASP relaxed five defect structures with PBEsol, and then, with r²SCAN, the best at each charge that the defect held. A relaxation stops, often at its first step in the second functional, once it is predicted to gain under 4 meV more in the first or 8 meV in the second, and that gain is counted. One that runs out of steps may have up to 50 meV left. The size correction (after Kumagai and Oba) uses a static permittivity of 5.8 to 7.3 by axis.", "The remaining notes are on the crystal's structure and ground state.", "The gap in r²SCAN is typically 20 to 30% too narrow, by our tests."], "caution": "Some of these results are doubtful; see the notes after them.", "structure": {"cell": {"a": 3.388, "c": 13.296}, "sites": [["Na", "4e", 0, 0, 0.3229], ["Hg", "2a", 0, 0, 0], ["O", "4e", 0, 0, 0.1487]], "relaxed_in": "r²SCAN", "starting_structure": "a measured one from the Crystallography Open Database"}, "values": {"host_band_gap_eV": 2.96, "stable_charges": [1, 0], "further_charges_may_be_stable": true, "transition_levels": [{"charges": "+1/0", "above_valence_band_eV": 1.13, "below_conduction_band_eV": 1.83}], "formation_energy_with_fermi_level_at_valence_band_top_eV": {"+1": -0.79, "0": 0.34}, "formation_energy_with_fermi_level_in_mid_gap_eV": 0.34, "growth_for_these_energies": {"favours_the_defect": "most", "chemical_potentials_from_elements_at_0_K_eV": {"O": -1.97}, "in_equilibrium_with": ["elemental Hg", "solid Na₂O from the Materials Project"]}, "opposite_growth": {"chemical_potentials_from_elements_at_0_K_eV": {"O": -1.1}, "in_equilibrium_with": ["O₂ gas at 1000 K and 1 bar"], "adds_to_formation_energy_eV": 0.87}, "unpaired_electrons": {"+1": 1, "0": 0}, "capture_of_a_carrier": {"charge_before": 1, "captures": "electron", "zero_phonon_line_eV": 1.83, "relaxation_energy_eV": 0.52, "mean_phonon_energy_meV": 39, "huang_rhys_factor": null, "classical_barrier_to_nonradiative_capture_eV": null, "emission_peak_if_radiative_eV": 1.31, "emission_width_at_300_K_eV": 0.42}}, "ground_state": {"method": "r²SCAN", "program": "our DFT code", "energy_above_hull_meV_per_atom": 0, "magnetic_order": "none"}, "notes_on_the_results": {"notes": ["Aligned by the mean electrostatic potential, HSE06's valence-band top lies 0.75 eV below r²SCAN's, and its conduction-band bottom 0.11 eV above r²SCAN's, whose gap is 2.09 eV with the supercell's settings. These values leave out spin–orbit coupling, which narrows the ground state's gap by 0.09 eV. Unless it is said below, a deep level stays put while those edges move, so its depth changes by that edge's shift.", "At a charge of +1, with one unpaired electron and 76% of the atoms' spin on one O and one Hg, its nearest Hg (at first 1.98 Å away) moves about 0.1 Å inwards, and its nearest Na (at first 2.32 Å away) moves about 0.2 Å outwards. At a charge of 0, its nearest Hg (at first 1.98 Å away) moves about 0.25 Å inwards, and its nearest Na (at first 2.32 Å away) moves about 0.1 Å outwards.", "Where a closed shell's last filled and first empty orbitals lay close in energy and were at least partly localised, our DFT code relaxed it in r²SCAN both without spin and as a triplet. For the charge of +2, where they lay 0.02 eV apart, the triplet puts a hole into the valence band, and so isn't counted as a state of the defect; its total energy is 0.34 eV lower than the closed shell's. With the true, wider gap the defect might hold such a triplet, so the spin at +2 is unsure in r²SCAN. No state with opposed spins and no net moment was sought.", "For the charge of +2 the higher spin is passed over only for how its spread carriers are counted. With the true, wider gap the defect might hold them otherwise than in r²SCAN, and that spin might then be the lower. So the energy at a charge of +2 turns on that, and isn't settled.", "At a charge of +1 the defect can capture an electron from the conduction-band bottom, which frees 1.83 eV. The atoms then move, by 2.5 amu^½ Å in mass-weighted distance, and give 0.52 eV to phonons, so the emission peaks at 1.31 eV. Of that relaxation, 0.23 eV is the correction for the cell's size, mostly for the ions' polarisation beyond it. The motion and its forces are only those within the cell. By the forces that set off that motion, the phonons' mean energy is 39 meV. That makes the band 0.33 eV wide at half its height in the cold, and 0.42 eV at 300 K. The classical barrier to capture and the Huang–Rhys factor are too sensitive to the small forces that were left on the initial structure to be given. Any error in HSE06's gap passes into these energies. Stiff modes rule the phonons' mean energy, so a Huang–Rhys factor made from it would be a lower bound. In our tests in GaN, this method's emission peaks were 0.15 to 0.9 eV too low.", "No run was made at a negative charge, since the search stops where PBEsol shows no level of the defect's own for more electrons, so such a state isn't ruled out.", "This method gives each carrier all of its band edge's move from r²SCAN to HSE06, or none of it, though a carrier may really take a part. Carriers that several atoms near the defect share are given none, which may leave the calculated state too low at a charge of +2 and +1. So the energy at a charge of +2 turns on that, and isn't settled.", "These numbers aren't settled, and are only for information. With the Fermi level at the valence-band top, the formation energy came out at −0.42 eV at a charge of +2.", "O₂ is taken as no richer than at 1000 K and 1 bar, and all else is at 0 K. With the Fermi level less than 0.79 eV above the valence-band top its energy is below zero, so it would form until it had pushed the Fermi level back.", "HSE06 often makes so wide a gap too narrow, by a few tenths of an eV or, in the widest, by over 2 eV, so levels may lie further from one edge or both than is given, and one just inside the true gap may be missed. The edges' error also passes into the formation energies of charged states, and of those with a shallow or localised carrier.", "The remaining notes are on the crystal's structure and ground state.", "Learned potentials relaxed some other structures of this formula and put them higher, and DFT didn't calculate them, so one may still be lower."]}, "run_times": {"this_property": ["Our DFT code, r²SCAN single point (5 atoms, 147 k-points): 3 s on 4 vCPUs (AMD EPYC).", "Our DFT code, HSE06 single point with band energies, 2 runs (5 atoms, 147 k-points): 14 s (bands at 1 k-point) and 19 s (bands at 2 k-points) on 16 vCPUs (AMD EPYC).", "Our DFT code, r²SCAN single point with band energies (5 atoms, 243 k-points, bands at 4 k-points): 5 s on 4 vCPUs (AMD EPYC).", "Our DFT code, r²SCAN DFPT Γ-point phonons, permittivity and Born charges with their ground state (5 atoms, 243 k-points, further k-points of its own for the field's response): 24 s on 4 vCPUs (AMD EPYC).", "pydefect, finite-size charge corrections, 7 runs: 2 to 3 s each on 4 vCPUs (AMD EPYC), summing to 18 s.", "Our DFT code, r²SCAN relaxation of a supercell's atoms, to compare its spins, 2 runs (59 atoms, 1 k-point): 2.2 min (3 steps) and 5.2 min (spin-polarised, 4 steps) on 4 vCPUs (Intel Xeon).", "Its runs, timed or not, include those on the perfect crystal, and any on an element, but not those behind its hull of competing phases."]}}